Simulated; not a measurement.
{"series": "Guests between the atoms in ZnTe (F-43m)", "what_changes": "the guest", "about": "These values are gathered from the members' own records, and the series may have further members that aren't given here. A pair of members is compared in the methods that have both. The methods disagree on it if two put it in opposite orders, each by more than any stated margin, and it's otherwise too close to tell if one is within that margin. Signs are counted likewise. A percentage is null where the mean size is within the margin. Agreement between methods doesn't show that they're right.", "quantities": [{"quantity": "the donor level, at which it stops being positive, in eV below the conduction-band bottom", "methods_and_checks": ["Each member is one guest atom in a supercell at one k-point, corrected for the cell's size, and usually by a larger cell in r²SCAN, which in narrow gaps has four. With VASP its structures were searched for in PBEsol and relaxed in r²SCAN, with rVV10 where that is named. The hybrids HSE06 and DD-RSH-CAM, in our DFT code, start mainly from those and from each other's, and r²SCAN's levels are set against HSE06's band edges, so the three aren't independent. Spin–orbit coupling is left out. Where an element has several sites, members may be on different ones. A value that isn't settled is left out, and the members' own records have further doubts. On 104 measured levels r²SCAN was 14% of the gap off on average, which passed our mark. It missed on 3d metals on a site and in Ge. On 105 measured levels HSE06 was 13% of the gap off on average, which passed our mark. It missed on 3d metals on a site, on interstitials and in Ge. On 98 measured levels DD-RSH-CAM was 16% of the gap off on average, which passed our mark. It missed on 3d metals on a site, on interstitials, in Ge, on single acceptors, on interstitial hydrogen and on 3d metals. The tests of the method as it's run here weren't blind: the calculation, and our rules for which values count, were refined after results on those cases had been seen, though nothing was fitted to them. In earlier blind tests against measurement, all three passed our mark on hydrogen and missed it on single donors, and r²SCAN passed it on 3d metals and missed it on single acceptors. A level in the gap is never negative, so the tally of signs says nothing here."], "members": [{"member": "H", "note": "It is (+1/−1) in each method.", "r²SCAN+rVV10": 1.29, "HSE06": 1.23, "DD-RSH-CAM": 1.57}, {"member": "Li", "note": "None is counted, though there may be one, in each method. At a charge of −1 it has taken one Zn's site in r²SCAN+rVV10, so the atom without a site is the host's."}, {"member": "C", "r²SCAN+rVV10": 1.72, "HSE06": 1.56, "DD-RSH-CAM": 1.85}, {"member": "N", "r²SCAN+rVV10": 1.98, "HSE06": 2.0, "DD-RSH-CAM": 2.36}, {"member": "O", "note": "None is counted, though there may be one, in each method."}, {"member": "F", "note": "It is (+1/−1) in each method.", "r²SCAN+rVV10": 2.06, "HSE06": 2.02, "DD-RSH-CAM": 2.38}, {"member": "Na", "note": "A hydrogen-like model gives it in each method.", "r²SCAN+rVV10": 0.02, "HSE06": 0.02, "DD-RSH-CAM": 0.02}, {"member": "Mg", "note": "It is (+2/0) in each method. It was also given starting structures that our other runs suggested, which other members may have lacked. At a charge of 0 it has taken one Zn's site in r²SCAN+rVV10, so the atom without a site is the host's.", "r²SCAN+rVV10": 1.06, "HSE06": 0.96, "DD-RSH-CAM": 1.19}, {"member": "Al", "note": "It is (+1/−1) in each method. It was also given starting structures that our other runs suggested, which other members may have lacked. At a charge of +3 and +1 it has taken one Zn's site in r²SCAN+rVV10, so the atom without a site is the host's.", "r²SCAN+rVV10": 0.07, "HSE06": 0.04, "DD-RSH-CAM": 0.36}, {"member": "Si", "note": "It is (+2/0) in each method. It was also given starting structures that our other runs suggested, which other members may have lacked. At a charge of −2 it has taken one Te's site in r²SCAN+rVV10, so the atom without a site is the host's.", "r²SCAN+rVV10": 1.27, "HSE06": 1.2, "DD-RSH-CAM": 1.41}, {"member": "P", "note": "It is (+1/−1) in HSE06 and DD-RSH-CAM. It isn't settled in r²SCAN+rVV10.", "HSE06": 1.35, "DD-RSH-CAM": 1.64}, {"member": "Cl", "note": "It is (+1/−1) in each method.", "r²SCAN+rVV10": 1.44, "HSE06": 1.44, "DD-RSH-CAM": 1.8}, {"member": "Ar", "note": "None was found in each method."}, {"member": "K", "note": "None is counted, though there may be one, in each method."}, {"member": "Cr", "note": "At a charge of 0 and −1 it has taken one Zn's site in r²SCAN+rVV10, so the atom without a site is the host's.", "r²SCAN+rVV10": 0.64, "HSE06": 0.45, "DD-RSH-CAM": 0.51}, {"member": "Mn", "note": "At a charge of +1 and 0 it has taken one Zn's site in r²SCAN+rVV10, so the atom without a site is the host's.", "r²SCAN+rVV10": 0.92, "HSE06": 0.88, "DD-RSH-CAM": 1.12}, {"member": "Fe", "note": "At a charge of 0 and −1 it has taken one Zn's site in r²SCAN+rVV10, so the atom without a site is the host's.", "r²SCAN+rVV10": 0.76, "HSE06": 0.42, "DD-RSH-CAM": 1.09}, {"member": "Co", "note": "It is (+1/−1) in HSE06. It isn't settled in DD-RSH-CAM. It was also given starting structures that our other runs suggested, which other members may have lacked. At a charge of −1 it has taken one Zn's site in r²SCAN+rVV10, so the atom without a site is the host's.", "r²SCAN+rVV10": 0.54, "HSE06": 0.28}, {"member": "Ni", "note": "It isn't settled in DD-RSH-CAM.", "r²SCAN+rVV10": 1.61, "HSE06": 1.13}, {"member": "Cu", "note": "It is (+1/−1) in each method. At a charge of −1 it has taken one Zn's site in r²SCAN+rVV10, so the atom without a site is the host's.", "r²SCAN+rVV10": 0.52, "HSE06": 0.41, "DD-RSH-CAM": 0.61}, {"member": "As", "note": "It is (+1/−1) in HSE06 and DD-RSH-CAM. It rests on a trapped carrier's orbital in r²SCAN+rVV10.", "r²SCAN+rVV10": 1.34, "HSE06": 1.22, "DD-RSH-CAM": 1.52}, {"member": "Mo", "note": "It was also given starting structures that our other runs suggested, which other members may have lacked. At a charge of −1 it has taken one Zn's site in r²SCAN+rVV10, so the atom without a site is the host's.", "r²SCAN+rVV10": 1.02, "HSE06": 0.93, "DD-RSH-CAM": 1.1}, {"member": "Ru", "r²SCAN+rVV10": 1.56, "HSE06": 1.53, "DD-RSH-CAM": 1.69}, {"member": "Pd", "r²SCAN+rVV10": 2.13, "HSE06": 2.19, "DD-RSH-CAM": 2.37}, {"member": "Ag", "note": "It is (+1/−1) in each method. At a charge of −1 it has taken one Zn's site in r²SCAN+rVV10, so the atom without a site is the host's.", "r²SCAN+rVV10": 0.41, "HSE06": 0.31, "DD-RSH-CAM": 0.49}, {"member": "Ta", "note": "It was also given starting structures that our other runs suggested, which other members may have lacked. At a charge of −1 it has taken one Zn's site in r²SCAN+rVV10, so the atom without a site is the host's.", "r²SCAN+rVV10": 0.56, "HSE06": 0.44, "DD-RSH-CAM": 0.68}, {"member": "W", "note": "It was also given starting structures that our other runs suggested, which other members may have lacked. At a charge of −1 and −2 it has taken one Zn's site in r²SCAN+rVV10, so the atom without a site is the host's.", "r²SCAN+rVV10": 0.96, "HSE06": 0.86, "DD-RSH-CAM": 1.11}, {"member": "Pt", "note": "It was also given starting structures that our other runs suggested, which other members may have lacked.", "r²SCAN+rVV10": 2.0, "HSE06": 2.11, "DD-RSH-CAM": 2.47}, {"member": "Au", "note": "It isn't settled in r²SCAN+rVV10.", "HSE06": 0.52, "DD-RSH-CAM": 0.82}], "agreement": {"margin": 0.05, "all methods": {"on_each_member's_sign": {"agree": 23, "disagree": 0, "too_close_to_tell": 2}, "on_each_pair's_order": {"agree": 259, "disagree": 10, "too_close_to_tell": 27}}, "r²SCAN+rVV10 against HSE06": {"on_each_member's_sign": {"agree": 21, "disagree": 0, "too_close_to_tell": 2}, "on_each_pair's_order": {"agree": 228, "disagree": 5, "too_close_to_tell": 20}, "mean_difference": 0.0978, "mean_absolute_difference_as_percent_of_the_mean_size": 11.1, "mean_absolute_difference_in_changes_between_members_as_percent_of_their_mean_size": 17.5}, "DD-RSH-CAM against HSE06": {"on_each_member's_sign": {"agree": 21, "disagree": 0, "too_close_to_tell": 2}, "on_each_pair's_order": {"agree": 226, "disagree": 3, "too_close_to_tell": 24}, "mean_difference": 0.264, "mean_absolute_difference_as_percent_of_the_mean_size": 25.2, "mean_absolute_difference_in_changes_between_members_as_percent_of_their_mean_size": 17.7}}}, {"quantity": "the acceptor level, at which it turns negative, in eV above the valence-band top", "methods_and_checks": ["Each member is one guest atom in a supercell at one k-point, corrected for the cell's size, and usually by a larger cell in r²SCAN, which in narrow gaps has four. With VASP its structures were searched for in PBEsol and relaxed in r²SCAN, with rVV10 where that is named. The hybrids HSE06 and DD-RSH-CAM, in our DFT code, start mainly from those and from each other's, and r²SCAN's levels are set against HSE06's band edges, so the three aren't independent. Spin–orbit coupling is left out. Where an element has several sites, members may be on different ones. A value that isn't settled is left out, and the members' own records have further doubts. On 104 measured levels r²SCAN was 14% of the gap off on average, which passed our mark. It missed on 3d metals on a site and in Ge. On 105 measured levels HSE06 was 13% of the gap off on average, which passed our mark. It missed on 3d metals on a site, on interstitials and in Ge. On 98 measured levels DD-RSH-CAM was 16% of the gap off on average, which passed our mark. It missed on 3d metals on a site, on interstitials, in Ge, on single acceptors, on interstitial hydrogen and on 3d metals. The tests of the method as it's run here weren't blind: the calculation, and our rules for which values count, were refined after results on those cases had been seen, though nothing was fitted to them. In earlier blind tests against measurement, all three passed our mark on hydrogen and missed it on single donors, and r²SCAN passed it on 3d metals and missed it on single acceptors. A level in the gap is never negative, so the tally of signs says nothing here."], "members": [{"member": "H", "note": "It is (+1/−1) in each method.", "r²SCAN+rVV10": 1.04, "HSE06": 1.1, "DD-RSH-CAM": 1.24}, {"member": "Li", "note": "None is counted, though there may be one, in each method. At a charge of −1 it has taken one Zn's site in r²SCAN+rVV10, so the atom without a site is the host's."}, {"member": "C", "r²SCAN+rVV10": 1.22, "HSE06": 1.21, "DD-RSH-CAM": 1.51}, {"member": "N", "r²SCAN+rVV10": 1.03, "HSE06": 1.06, "DD-RSH-CAM": 1.42}, {"member": "O", "note": "It is (0/−2) in each method.", "r²SCAN+rVV10": 1.22, "HSE06": 1.29, "DD-RSH-CAM": 1.4}, {"member": "F", "note": "It is (+1/−1) in each method.", "r²SCAN+rVV10": 0.27, "HSE06": 0.31, "DD-RSH-CAM": 0.43}, {"member": "Na", "note": "None was found in each method."}, {"member": "Mg", "note": "None was found in r²SCAN+rVV10 and HSE06. None is counted, though there may be one, in DD-RSH-CAM. It was also given starting structures that our other runs suggested, which other members may have lacked. At a charge of 0 it has taken one Zn's site in r²SCAN+rVV10, so the atom without a site is the host's."}, {"member": "Al", "note": "It is (+1/−1) in each method. It was also given starting structures that our other runs suggested, which other members may have lacked. At a charge of +3 and +1 it has taken one Zn's site in r²SCAN+rVV10, so the atom without a site is the host's.", "r²SCAN+rVV10": 2.25, "HSE06": 2.28, "DD-RSH-CAM": 2.45}, {"member": "Si", "note": "It is (0/−2) in each method. It was also given starting structures that our other runs suggested, which other members may have lacked. At a charge of −2 it has taken one Te's site in r²SCAN+rVV10, so the atom without a site is the host's.", "r²SCAN+rVV10": 1.75, "HSE06": 1.82, "DD-RSH-CAM": 2.02}, {"member": "P", "note": "It is (+1/−1) in HSE06 and DD-RSH-CAM. It rests on a trapped carrier's orbital in r²SCAN+rVV10.", "r²SCAN+rVV10": 1.08, "HSE06": 0.98, "DD-RSH-CAM": 1.16}, {"member": "Cl", "note": "It is (+1/−1) in each method.", "r²SCAN+rVV10": 0.88, "HSE06": 0.88, "DD-RSH-CAM": 1.01}, {"member": "Ar", "note": "None was found in each method."}, {"member": "K", "note": "None is counted, though there may be one, in each method."}, {"member": "Ti", "note": "None is counted, though there may be one, in each method."}, {"member": "Cr", "note": "At a charge of 0 and −1 it has taken one Zn's site in r²SCAN+rVV10, so the atom without a site is the host's.", "r²SCAN+rVV10": 2.18, "HSE06": 2.27, "DD-RSH-CAM": 2.53}, {"member": "Mn", "note": "None was found in each method. At a charge of +1 and 0 it has taken one Zn's site in r²SCAN+rVV10, so the atom without a site is the host's."}, {"member": "Fe", "note": "None was found in DD-RSH-CAM. At a charge of 0 and −1 it has taken one Zn's site in r²SCAN+rVV10, so the atom without a site is the host's.", "r²SCAN+rVV10": 1.96, "HSE06": 2.01}, {"member": "Co", "note": "It is (+1/−1) in HSE06. It isn't settled in DD-RSH-CAM. It was also given starting structures that our other runs suggested, which other members may have lacked. At a charge of −1 it has taken one Zn's site in r²SCAN+rVV10, so the atom without a site is the host's.", "r²SCAN+rVV10": 1.88, "HSE06": 2.04}, {"member": "Ni", "note": "None was found in HSE06. None is counted, though there may be one, in r²SCAN+rVV10. It isn't settled in DD-RSH-CAM."}, {"member": "Cu", "note": "It is (+1/−1) in each method. At a charge of −1 it has taken one Zn's site in r²SCAN+rVV10, so the atom without a site is the host's.", "r²SCAN+rVV10": 1.81, "HSE06": 1.92, "DD-RSH-CAM": 2.2}, {"member": "As", "note": "It is (+1/−1) in HSE06 and DD-RSH-CAM. It rests on a trapped carrier's orbital in r²SCAN+rVV10.", "r²SCAN+rVV10": 1.17, "HSE06": 1.1, "DD-RSH-CAM": 1.28}, {"member": "Mo", "note": "None was found in HSE06. It was also given starting structures that our other runs suggested, which other members may have lacked. At a charge of −1 it has taken one Zn's site in r²SCAN+rVV10, so the atom without a site is the host's.", "r²SCAN+rVV10": 2.24, "DD-RSH-CAM": 2.55}, {"member": "Ru", "note": "It is (0/−2) in each method.", "r²SCAN+rVV10": 2.1, "HSE06": 2.27, "DD-RSH-CAM": 2.72}, {"member": "Pd", "note": "None is counted, though there may be one, in each method."}, {"member": "Ag", "note": "It is (+1/−1) in each method. At a charge of −1 it has taken one Zn's site in r²SCAN+rVV10, so the atom without a site is the host's.", "r²SCAN+rVV10": 1.92, "HSE06": 2.01, "DD-RSH-CAM": 2.32}, {"member": "Ta", "note": "It was also given starting structures that our other runs suggested, which other members may have lacked. At a charge of −1 it has taken one Zn's site in r²SCAN+rVV10, so the atom without a site is the host's.", "r²SCAN+rVV10": 1.85, "HSE06": 1.96, "DD-RSH-CAM": 2.28}, {"member": "W", "note": "It was also given starting structures that our other runs suggested, which other members may have lacked. At a charge of −1 and −2 it has taken one Zn's site in r²SCAN+rVV10, so the atom without a site is the host's.", "r²SCAN+rVV10": 1.9, "HSE06": 1.98, "DD-RSH-CAM": 2.26}, {"member": "Pt", "note": "It is (0/−2) in DD-RSH-CAM. None was found in HSE06. It was also given starting structures that our other runs suggested, which other members may have lacked.", "r²SCAN+rVV10": 2.23, "DD-RSH-CAM": 2.68}, {"member": "Au", "note": "It isn't settled in r²SCAN+rVV10.", "HSE06": 1.89, "DD-RSH-CAM": 2.16}], "agreement": {"margin": 0.05, "all methods": {"on_each_member's_sign": {"agree": 21, "disagree": 0}, "on_each_pair's_order": {"agree": 171, "disagree": 6, "too_close_to_tell": 25}}, "HSE06 against r²SCAN+rVV10": {"on_each_member's_sign": {"agree": 18, "disagree": 0}, "on_each_pair's_order": {"agree": 131, "disagree": 0, "too_close_to_tell": 22}, "mean_difference": 0.0544, "mean_absolute_difference_as_percent_of_the_mean_size": 4.9, "mean_absolute_difference_in_changes_between_members_as_percent_of_their_mean_size": 12.7}, "DD-RSH-CAM against r²SCAN+rVV10": {"on_each_member's_sign": {"agree": 18, "disagree": 0}, "on_each_pair's_order": {"agree": 130, "disagree": 5, "too_close_to_tell": 18}, "mean_difference": 0.296, "mean_absolute_difference_as_percent_of_the_mean_size": 18.9, "mean_absolute_difference_in_changes_between_members_as_percent_of_their_mean_size": 24.6}}}, {"quantity": "formation energy from the elements at 0 K, with the Fermi level in mid-gap, in eV", "methods_and_checks": ["The guest comes from its element at 0 K, and any atom that it replaces returns to its own, so no compound limits their chemical potentials. The Fermi level is in the middle of HSE06's gap, and each method has its own lowest charge there. The elements have r²SCAN's structures and magnetic orders in each method, but for weak moments and moves worth under 0.05 eV, and any change that r²SCAN found in a larger supercell is added in each. Unless it's noted otherwise, the r²SCAN and rev-vdW-DF2 values are VASP's, shifted by our DFT code's difference from it on single points in r²SCAN. The HSE06 value comes from the same code and supercells as its levels, with no dispersion forces. The rev-vdW-DF2 value comes from single points in VASP on r²SCAN's structures and spins, at each charge within 0.5 eV of the lowest in r²SCAN. HSE06's and rev-vdW-DF2's formation energies haven't been checked against measurements."], "members": [{"member": "H", "r²SCAN+rVV10": 1.48, "HSE06": 1.66, "rev-vdW-DF2": 1.45}, {"member": "Li", "note": "At a charge of −1 it has taken one Zn's site in r²SCAN+rVV10, so the atom without a site is the host's.", "r²SCAN+rVV10": -0.49, "HSE06": -0.39, "rev-vdW-DF2": -0.43}, {"member": "C", "note": "The charge in mid-gap is 0 in r²SCAN+rVV10, 0 in HSE06, −1 in rev-vdW-DF2.", "r²SCAN+rVV10": 5.33, "HSE06": 5.74, "rev-vdW-DF2": 5.34}, {"member": "N", "r²SCAN+rVV10": 3.26, "HSE06": 3.78, "rev-vdW-DF2": 3.13}, {"member": "O", "r²SCAN+rVV10": -0.39, "HSE06": 0.0, "rev-vdW-DF2": -0.44}, {"member": "F", "r²SCAN+rVV10": -2.63, "HSE06": -2.21, "rev-vdW-DF2": -2.45}, {"member": "Na", "r²SCAN+rVV10": -0.17, "HSE06": 0.09, "rev-vdW-DF2": 0.06}, {"member": "Mg", "note": "It was also given starting structures that our other runs suggested, which other members may have lacked. At a charge of 0 it has taken one Zn's site in r²SCAN+rVV10, so the atom without a site is the host's.", "r²SCAN+rVV10": 1.16, "HSE06": 1.31, "rev-vdW-DF2": 1.19}, {"member": "Al", "note": "It was also given starting structures that our other runs suggested, which other members may have lacked. At a charge of +3 and +1 it has taken one Zn's site in r²SCAN+rVV10, so the atom without a site is the host's.", "r²SCAN+rVV10": 2.39, "HSE06": 2.58, "rev-vdW-DF2": 2.13}, {"member": "Si", "note": "It was also given starting structures that our other runs suggested, which other members may have lacked. At a charge of −2 it has taken one Te's site in r²SCAN+rVV10, so the atom without a site is the host's.", "r²SCAN+rVV10": 3.79, "HSE06": 4.02, "rev-vdW-DF2": 3.55}, {"member": "P", "r²SCAN+rVV10": 2.9, "HSE06": 3.11, "rev-vdW-DF2": 2.71}, {"member": "Cl", "r²SCAN+rVV10": 0.6, "HSE06": 1.06, "rev-vdW-DF2": 0.65}, {"member": "Ar", "r²SCAN+rVV10": 2.83, "HSE06": 3.24, "rev-vdW-DF2": 2.82}, {"member": "K", "r²SCAN+rVV10": 0.78, "HSE06": 1.21, "rev-vdW-DF2": 0.88}, {"member": "Ti", "r²SCAN+rVV10": 1.28, "rev-vdW-DF2": 1.71}, {"member": "Cr", "note": "HSE06's value rests on elemental Cr, and a hybrid is poorly suited to a magnetic metal. At a charge of 0 and −1 it has taken one Zn's site in r²SCAN+rVV10, so the atom without a site is the host's.", "r²SCAN+rVV10": 1.79, "HSE06": 1.35, "rev-vdW-DF2": 2.35}, {"member": "Mn", "note": "HSE06's value rests on elemental Mn, and a hybrid is poorly suited to a magnetic metal. At a charge of +1 and 0 it has taken one Zn's site in r²SCAN+rVV10, so the atom without a site is the host's.", "r²SCAN+rVV10": 1.65, "HSE06": 1.25, "rev-vdW-DF2": 2.1}, {"member": "Fe", "note": "The charge in mid-gap is +1 in r²SCAN+rVV10, +1 in HSE06, 0 in rev-vdW-DF2. HSE06's value rests on elemental Fe, and a hybrid is poorly suited to a magnetic metal. At a charge of 0 and −1 it has taken one Zn's site in r²SCAN+rVV10, so the atom without a site is the host's.", "r²SCAN+rVV10": 2.44, "HSE06": 1.77, "rev-vdW-DF2": 2.66}, {"member": "Co", "note": "HSE06's value rests on elemental Co, and a hybrid is poorly suited to a magnetic metal. It was also given starting structures that our other runs suggested, which other members may have lacked. At a charge of −1 it has taken one Zn's site in r²SCAN+rVV10, so the atom without a site is the host's.", "r²SCAN+rVV10": 2.02, "HSE06": 1.18, "rev-vdW-DF2": 2.52}, {"member": "Ni", "note": "The charge in mid-gap is 0 in r²SCAN+rVV10, +1 in HSE06, 0 in rev-vdW-DF2. HSE06's value rests on elemental Ni, and a hybrid is poorly suited to a magnetic metal.", "r²SCAN+rVV10": 1.77, "HSE06": 1.47, "rev-vdW-DF2": 1.63}, {"member": "Cu", "note": "At a charge of −1 it has taken one Zn's site in r²SCAN+rVV10, so the atom without a site is the host's.", "r²SCAN+rVV10": 1.58, "HSE06": 1.36, "rev-vdW-DF2": 1.55}, {"member": "As", "note": "The charge in mid-gap is 0 in r²SCAN+rVV10, −1 in HSE06.", "r²SCAN+rVV10": 3.06, "HSE06": 3.29}, {"member": "Mo", "note": "HSE06's value rests on elemental Mo, and a hybrid is poorly suited to a metal with partly filled d bands. It was also given starting structures that our other runs suggested, which other members may have lacked. At a charge of −1 it has taken one Zn's site in r²SCAN+rVV10, so the atom without a site is the host's.", "r²SCAN+rVV10": 3.94, "HSE06": 3.85, "rev-vdW-DF2": 4.09}, {"member": "Ru", "note": "HSE06's value rests on elemental Ru, and a hybrid is poorly suited to a metal with partly filled d bands.", "r²SCAN+rVV10": 2.93, "HSE06": 2.51, "rev-vdW-DF2": 3.29}, {"member": "Pd", "note": "HSE06's value rests on elemental Pd, and a hybrid is poorly suited to a metal with partly filled d bands.", "r²SCAN+rVV10": 0.84, "HSE06": 0.5, "rev-vdW-DF2": 0.89}, {"member": "Ag", "note": "At a charge of −1 it has taken one Zn's site in r²SCAN+rVV10, so the atom without a site is the host's.", "r²SCAN+rVV10": 1.47, "HSE06": 1.45, "rev-vdW-DF2": 1.49}, {"member": "Ta", "note": "The charge in mid-gap is +2 in r²SCAN+rVV10, +2 in HSE06, +1 in rev-vdW-DF2. HSE06's value rests on elemental Ta, and a hybrid is poorly suited to a metal with partly filled d bands. It was also given starting structures that our other runs suggested, which other members may have lacked. At a charge of −1 it has taken one Zn's site in r²SCAN+rVV10, so the atom without a site is the host's.", "r²SCAN+rVV10": 4.07, "HSE06": 4.04, "rev-vdW-DF2": 4.33}, {"member": "W", "note": "HSE06's value rests on elemental W, and a hybrid is poorly suited to a metal with partly filled d bands. It was also given starting structures that our other runs suggested, which other members may have lacked. At a charge of −1 and −2 it has taken one Zn's site in r²SCAN+rVV10, so the atom without a site is the host's.", "r²SCAN+rVV10": 5.45, "HSE06": 5.48, "rev-vdW-DF2": 5.45}, {"member": "Pt", "note": "HSE06's value rests on elemental Pt, and a hybrid is poorly suited to a metal with partly filled d bands. It was also given starting structures that our other runs suggested, which other members may have lacked.", "r²SCAN+rVV10": 1.49, "HSE06": 1.24, "rev-vdW-DF2": 1.56}, {"member": "Au", "HSE06": 1.93}], "agreement": {"margin": 0.1, "all methods": {"on_each_member's_sign": {"agree": 27, "disagree": 0, "too_close_to_tell": 2}, "on_each_pair's_order": {"agree": 345, "disagree": 27, "too_close_to_tell": 33}}, "HSE06 against r²SCAN+rVV10": {"on_each_member's_sign": {"agree": 26, "disagree": 0, "too_close_to_tell": 2}, "on_each_pair's_order": {"agree": 331, "disagree": 13, "too_close_to_tell": 34}, "mean_difference": 0.0214, "mean_absolute_difference_as_percent_of_the_mean_size": 13.8, "mean_absolute_difference_in_changes_between_members_as_percent_of_their_mean_size": 21.1}, "rev-vdW-DF2 against r²SCAN+rVV10": {"on_each_member's_sign": {"agree": 27, "disagree": 0, "too_close_to_tell": 1}, "on_each_pair's_order": {"agree": 351, "disagree": 8, "too_close_to_tell": 19}, "mean_difference": 0.0946, "mean_absolute_difference_as_percent_of_the_mean_size": 7.9, "mean_absolute_difference_in_changes_between_members_as_percent_of_their_mean_size": 12.5}}}, {"quantity": "its charge with the Fermi level in mid-gap", "methods_and_checks": ["Each member is one guest atom in a supercell at one k-point, corrected for the cell's size, and usually by a larger cell in r²SCAN, which in narrow gaps has four. With VASP its structures were searched for in PBEsol and relaxed in r²SCAN, with rVV10 where that is named. The hybrids HSE06 and DD-RSH-CAM, in our DFT code, start mainly from those and from each other's, and r²SCAN's levels are set against HSE06's band edges, so the three aren't independent. Spin–orbit coupling is left out. Where an element has several sites, members may be on different ones. A value that isn't settled is left out, and the members' own records have further doubts. On 104 measured levels r²SCAN was 14% of the gap off on average, which passed our mark. It missed on 3d metals on a site and in Ge. On 105 measured levels HSE06 was 13% of the gap off on average, which passed our mark. It missed on 3d metals on a site, on interstitials and in Ge. On 98 measured levels DD-RSH-CAM was 16% of the gap off on average, which passed our mark. It missed on 3d metals on a site, on interstitials, in Ge, on single acceptors, on interstitial hydrogen and on 3d metals. The tests of the method as it's run here weren't blind: the calculation, and our rules for which values count, were refined after results on those cases had been seen, though nothing was fitted to them. In earlier blind tests against measurement, all three passed our mark on hydrogen and missed it on single donors, and r²SCAN passed it on 3d metals and missed it on single acceptors. In the tallies, a charge of 0 or two equal charges count as too close to tell."], "members": [{"member": "H", "r²SCAN+rVV10": -1.0, "HSE06": -1.0, "DD-RSH-CAM": -1.0}, {"member": "Li", "note": "At a charge of −1 it has taken one Zn's site in r²SCAN+rVV10, so the atom without a site is the host's.", "r²SCAN+rVV10": 1.0, "HSE06": 1.0, "DD-RSH-CAM": 1.0}, {"member": "C", "r²SCAN+rVV10": 0.0, "HSE06": 0.0, "DD-RSH-CAM": 0.0}, {"member": "N", "r²SCAN+rVV10": -1.0, "HSE06": -1.0, "DD-RSH-CAM": 0.0}, {"member": "O", "r²SCAN+rVV10": 0.0, "HSE06": 0.0, "DD-RSH-CAM": -2.0}, {"member": "F", "r²SCAN+rVV10": -1.0, "HSE06": -1.0, "DD-RSH-CAM": -1.0}, {"member": "Na", "r²SCAN+rVV10": 1.0, "HSE06": 1.0, "DD-RSH-CAM": 1.0}, {"member": "Mg", "note": "It was also given starting structures that our other runs suggested, which other members may have lacked. At a charge of 0 it has taken one Zn's site in r²SCAN+rVV10, so the atom without a site is the host's.", "r²SCAN+rVV10": 2.0, "HSE06": 2.0, "DD-RSH-CAM": 2.0}, {"member": "Al", "note": "It was also given starting structures that our other runs suggested, which other members may have lacked. At a charge of +3 and +1 it has taken one Zn's site in r²SCAN+rVV10, so the atom without a site is the host's.", "r²SCAN+rVV10": 1.0, "HSE06": 1.0, "DD-RSH-CAM": 1.0}, {"member": "Si", "note": "It was also given starting structures that our other runs suggested, which other members may have lacked. At a charge of −2 it has taken one Te's site in r²SCAN+rVV10, so the atom without a site is the host's.", "r²SCAN+rVV10": 0.0, "HSE06": 0.0, "DD-RSH-CAM": 0.0}, {"member": "P", "r²SCAN+rVV10": -1.0, "HSE06": -1.0, "DD-RSH-CAM": -1.0}, {"member": "Cl", "r²SCAN+rVV10": -1.0, "HSE06": -1.0, "DD-RSH-CAM": -1.0}, {"member": "Ar", "r²SCAN+rVV10": 0.0, "HSE06": 0.0, "DD-RSH-CAM": 0.0}, {"member": "K", "r²SCAN+rVV10": 1.0, "HSE06": 1.0, "DD-RSH-CAM": 1.0}, {"member": "Ti", "r²SCAN+rVV10": 1.0}, {"member": "Cr", "note": "At a charge of 0 and −1 it has taken one Zn's site in r²SCAN+rVV10, so the atom without a site is the host's.", "r²SCAN+rVV10": 1.0, "HSE06": 1.0, "DD-RSH-CAM": 1.0}, {"member": "Mn", "note": "At a charge of +1 and 0 it has taken one Zn's site in r²SCAN+rVV10, so the atom without a site is the host's.", "r²SCAN+rVV10": 1.0, "HSE06": 1.0, "DD-RSH-CAM": 2.0}, {"member": "Fe", "note": "At a charge of 0 and −1 it has taken one Zn's site in r²SCAN+rVV10, so the atom without a site is the host's.", "r²SCAN+rVV10": 1.0, "HSE06": 1.0, "DD-RSH-CAM": 1.0}, {"member": "Co", "note": "It was also given starting structures that our other runs suggested, which other members may have lacked. At a charge of −1 it has taken one Zn's site in r²SCAN+rVV10, so the atom without a site is the host's.", "r²SCAN+rVV10": 1.0, "HSE06": 1.0}, {"member": "Ni", "r²SCAN+rVV10": 0.0, "HSE06": 1.0}, {"member": "Cu", "note": "At a charge of −1 it has taken one Zn's site in r²SCAN+rVV10, so the atom without a site is the host's.", "r²SCAN+rVV10": 1.0, "HSE06": 1.0, "DD-RSH-CAM": 1.0}, {"member": "As", "r²SCAN+rVV10": 0.0, "HSE06": -1.0, "DD-RSH-CAM": -1.0}, {"member": "Mo", "note": "It was also given starting structures that our other runs suggested, which other members may have lacked. At a charge of −1 it has taken one Zn's site in r²SCAN+rVV10, so the atom without a site is the host's.", "r²SCAN+rVV10": 1.0, "HSE06": 1.0, "DD-RSH-CAM": 1.0}, {"member": "Ru", "r²SCAN+rVV10": 0.0, "HSE06": 0.0, "DD-RSH-CAM": 0.0}, {"member": "Pd", "r²SCAN+rVV10": 0.0, "HSE06": 0.0, "DD-RSH-CAM": 0.0}, {"member": "Ag", "note": "At a charge of −1 it has taken one Zn's site in r²SCAN+rVV10, so the atom without a site is the host's.", "r²SCAN+rVV10": 1.0, "HSE06": 1.0, "DD-RSH-CAM": 1.0}, {"member": "Ta", "note": "It was also given starting structures that our other runs suggested, which other members may have lacked. At a charge of −1 it has taken one Zn's site in r²SCAN+rVV10, so the atom without a site is the host's.", "r²SCAN+rVV10": 2.0, "HSE06": 2.0, "DD-RSH-CAM": 2.0}, {"member": "W", "note": "It was also given starting structures that our other runs suggested, which other members may have lacked. At a charge of −1 and −2 it has taken one Zn's site in r²SCAN+rVV10, so the atom without a site is the host's.", "r²SCAN+rVV10": 1.0, "HSE06": 1.0, "DD-RSH-CAM": 1.0}, {"member": "Pt", "note": "It was also given starting structures that our other runs suggested, which other members may have lacked.", "r²SCAN+rVV10": 0.0, "HSE06": 0.0, "DD-RSH-CAM": 0.0}, {"member": "Au", "HSE06": 1.0, "DD-RSH-CAM": 1.0}], "agreement": {"all methods": {"on_each_member's_sign": {"agree": 19, "disagree": 0, "too_close_to_tell": 10}, "on_each_pair's_order": {"agree": 250, "disagree": 7, "too_close_to_tell": 147}}, "HSE06 against r²SCAN+rVV10": {"on_each_member's_sign": {"agree": 19, "disagree": 0, "too_close_to_tell": 9}, "on_each_pair's_order": {"agree": 248, "disagree": 0, "too_close_to_tell": 130}, "mean_difference": 0.0, "mean_absolute_difference_as_percent_of_the_mean_size": 9.5, "mean_absolute_difference_in_changes_between_members_as_percent_of_their_mean_size": 14.9}, "DD-RSH-CAM against r²SCAN+rVV10": {"on_each_member's_sign": {"agree": 17, "disagree": 0, "too_close_to_tell": 9}, "on_each_pair's_order": {"agree": 213, "disagree": 6, "too_close_to_tell": 106}, "mean_difference": -0.0385, "mean_absolute_difference_as_percent_of_the_mean_size": 25.0, "mean_absolute_difference_in_changes_between_members_as_percent_of_their_mean_size": 37.6}}}, {"quantity": "the distance from the guest to its nearest atom at that charge, in Å", "methods_and_checks": ["It is VASP's, in the first supercell, after a search in PBEsol, and wasn't checked against measurement. Each functional relaxes from the last one's structure, and stops once it's predicted to gain under 8 meV more (16 in r²SCAN, after its first step), so distances may be a few hundredths of an Å off its own minimum, or still the last one's."], "members": [{"member": "H", "r²SCAN+rVV10": 1.69}, {"member": "Li", "note": "At a charge of −1 it has taken one Zn's site in r²SCAN+rVV10, so the atom without a site is the host's.", "r²SCAN+rVV10": 2.74}, {"member": "C", "r²SCAN+rVV10": 1.95}, {"member": "N", "r²SCAN+rVV10": 1.88}, {"member": "O", "r²SCAN+rVV10": 1.88}, {"member": "F", "r²SCAN+rVV10": 2.22}, {"member": "Na", "r²SCAN+rVV10": 2.79}, {"member": "Mg", "note": "It was also given starting structures that our other runs suggested, which other members may have lacked. At a charge of 0 it has taken one Zn's site in r²SCAN+rVV10, so the atom without a site is the host's.", "r²SCAN+rVV10": 2.8}, {"member": "Al", "note": "It was also given starting structures that our other runs suggested, which other members may have lacked. At a charge of +3 and +1 it has taken one Zn's site in r²SCAN+rVV10, so the atom without a site is the host's.", "r²SCAN+rVV10": 2.5}, {"member": "Si", "note": "It was also given starting structures that our other runs suggested, which other members may have lacked. At a charge of −2 it has taken one Te's site in r²SCAN+rVV10, so the atom without a site is the host's.", "r²SCAN+rVV10": 2.26}, {"member": "P", "r²SCAN+rVV10": 2.24}, {"member": "Cl", "r²SCAN+rVV10": 2.51}, {"member": "Ar", "r²SCAN+rVV10": 2.75}, {"member": "K", "r²SCAN+rVV10": 2.85}, {"member": "Ti", "r²SCAN+rVV10": 2.76}, {"member": "Cr", "note": "At a charge of 0 and −1 it has taken one Zn's site in r²SCAN+rVV10, so the atom without a site is the host's.", "r²SCAN+rVV10": 2.75}, {"member": "Mn", "note": "At a charge of +1 and 0 it has taken one Zn's site in r²SCAN+rVV10, so the atom without a site is the host's.", "r²SCAN+rVV10": 2.5}, {"member": "Fe", "note": "At a charge of 0 and −1 it has taken one Zn's site in r²SCAN+rVV10, so the atom without a site is the host's.", "r²SCAN+rVV10": 2.68}, {"member": "Co", "note": "It was also given starting structures that our other runs suggested, which other members may have lacked. At a charge of −1 it has taken one Zn's site in r²SCAN+rVV10, so the atom without a site is the host's.", "r²SCAN+rVV10": 2.67}, {"member": "Ni", "r²SCAN+rVV10": 2.51}, {"member": "Cu", "note": "At a charge of −1 it has taken one Zn's site in r²SCAN+rVV10, so the atom without a site is the host's.", "r²SCAN+rVV10": 2.59}, {"member": "As", "r²SCAN+rVV10": 2.34}, {"member": "Mo", "note": "It was also given starting structures that our other runs suggested, which other members may have lacked. At a charge of −1 it has taken one Zn's site in r²SCAN+rVV10, so the atom without a site is the host's.", "r²SCAN+rVV10": 2.66}, {"member": "Ru", "r²SCAN+rVV10": 2.64}, {"member": "Pd", "r²SCAN+rVV10": 2.54}, {"member": "Ag", "note": "At a charge of −1 it has taken one Zn's site in r²SCAN+rVV10, so the atom without a site is the host's.", "r²SCAN+rVV10": 2.72}, {"member": "Ta", "note": "It was also given starting structures that our other runs suggested, which other members may have lacked. At a charge of −1 it has taken one Zn's site in r²SCAN+rVV10, so the atom without a site is the host's.", "r²SCAN+rVV10": 2.81}, {"member": "W", "note": "It was also given starting structures that our other runs suggested, which other members may have lacked. At a charge of −1 and −2 it has taken one Zn's site in r²SCAN+rVV10, so the atom without a site is the host's.", "r²SCAN+rVV10": 2.64}, {"member": "Pt", "note": "It was also given starting structures that our other runs suggested, which other members may have lacked.", "r²SCAN+rVV10": 2.5}]}]}